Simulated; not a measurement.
{"material": "amorphous Ni₅₈Zr₃₅Si₇", "nominal_atomic_percent": {"Ni": 58.0, "Si": 7.0, "Zr": 35.0}, "how_its_cells_were_made": "The learned potential PET-MAD-S 1.6 cooled 6 melts of about 100 atoms (starting temperature 2100 to 2400 K) at 23 to 26 K/ps, with its pressure corrected to DFT's, to 45% of their starting temperature, and then to 300 K in a few ps. VASP, in r²SCAN at one k-point, without spin, then relaxed each glass's atoms and volume at 0 K. So fast a quench leaves more disorder than a real glass has, and the composition may really crystallise or unmix.", "cell": "Number 5 of 6. One cell's values scatter about the glass's.", "atoms_in_the_cell": {"Ni": 58, "Si": 7, "Zr": 35}, "structure": {"method": "A learned potential's quench, relaxed in r²SCAN by VASP.", "cubic_cell_side_angstrom": 11.382, "positions_angstrom": {"Ni": [[11.26, 4.01, 1.39], [9.0, 2.79, 1.98], [5.2, 5.39, 4.76], [2.91, 2.56, 10.66], [9.39, 7.72, 0.88], [3.34, 3.95, 4.31], [4.89, 10.77, 1.52], [2.66, 6.22, 5.07], [7.32, 1.7, 9.0], [2.56, 10.09, 8.44], [3.8, 8.28, 4.07], [11.13, 6.36, 2.23], [9.63, 7.44, 9.74], [0.95, 2.55, 9.43], [3.42, 1.93, 5.66], [1.76, 7.36, 3.07], [11.22, 2.34, 7.4], [7.21, 8.41, 6.67], [4.94, 3.41, 2.62], [5.43, 1.51, 7.38], [5.46, 8.41, 1.85], [1.3, 5.02, 3.46], [10.68, 0.06, 1.3], [10.13, 4.75, 6.55], [2.7, 8.44, 10.16], [7.2, 10.18, 4.71], [1.82, 9.66, 4.2], [3.86, 4.83, 6.81], [8.47, 3.91, 9.47], [10.97, 6.87, 7.6], [2.61, 4.44, 8.88], [1.27, 4.4, 10.93], [6.71, 5.34, 10.62], [0.47, 0.27, 3.63], [4.68, 1.75, 0.89], [5.41, 0.44, 5.14], [10.63, 2.11, 5.05], [6.08, 6.05, 6.86], [0.94, 9.3, 6.79], [5.09, 1.86, 9.87], [9.16, 8.84, 4.42], [1.69, 11.09, 1.72], [0.4, 8.77, 9.09], [4.87, 9.36, 10.94], [2.06, 5.85, 1.25], [4.67, 6.01, 9.05], [8.99, 6.72, 5.63], [0.94, 1.51, 0.25], [7.72, 9.32, 8.99], [10.09, 0.17, 6.63], [8.37, 0.54, 1.08], [7.72, 4.69, 5.65], [8.12, 2.57, 4.36], [0.89, 9.94, 11.21], [1.44, 2.51, 4.1], [4.59, 7.0, 0.03], [4.81, 10.96, 8.75], [7.1, 6.64, 1.7]], "Si": [[11.03, 9.96, 5.06], [2.72, 6.17, 10.37], [9.08, 6.93, 3.06], [4.38, 7.24, 6.06], [5.27, 9.94, 3.62], [9.06, 0.23, 8.73], [11.18, 2.02, 2.43]], "Zr": [[6.62, 11.21, 10.72], [9.19, 5.19, 0.37], [2.38, 3.17, 1.82], [5.73, 3.05, 5.38], [6.44, 1.13, 2.78], [3.33, 0.56, 3.41], [8.71, 2.57, 6.94], [8.16, 6.22, 8.12], [3.08, 1.87, 8.16], [0.41, 0.02, 8.93], [0.14, 7.18, 5.07], [1.38, 4.11, 6.2], [2.93, 8.86, 1.45], [3.2, 0.03, 10.88], [7.81, 9.54, 2.1], [6.67, 7.54, 4.37], [9.24, 0.29, 3.83], [5.21, 8.37, 8.46], [7.01, 10.99, 7.09], [7.1, 7.83, 10.9], [9.99, 2.08, 10.73], [9.67, 9.06, 7.33], [11.04, 4.71, 8.97], [7.09, 2.81, 0.13], [4.16, 6.07, 2.63], [5.87, 3.89, 8.46], [10.17, 4.36, 3.93], [11.12, 9.15, 2.42], [7.16, 4.51, 2.95], [4.47, 4.36, 11.37], [1.26, 0.56, 5.98], [3.82, 10.02, 6.17], [9.66, 9.88, 10.8], [2.2, 7.07, 7.76], [0.35, 7.23, 11.15]]}}, "density": {"method": "The volume that VASP's r²SCAN gave after the learned potential's quench.", "known_error": "Against 31 measured amorphous metals it was 3% high on average, and its root-mean-square error in a change was 9%.", "g_per_cm3": 7.65}, "resistivity": {"method": "Calculated by the Kubo–Greenwood formula, in r²SCAN without spin, by our plane-wave PAW DFT code, at 500 eV on a shifted 3×3×3 mesh. The formula's delta function is broadened to a half-width of 0.1 eV at 1/e of its height. The conductivity is averaged over the axes. The structure is VASP's relaxed one, with no thermal motion, so the temperature enters only by the Fermi function. Spin–orbit coupling, localisation beyond the cell, and a real sample's impurities, voids and surfaces are left out.", "known_error": "It narrowly missed our bar on 93 measured amorphous metals with under 40% of Mn, Fe and Co. It was about 10% low on average, and the root-mean-square error of the logarithm was 26% (32% among films), against 53% for one constant. By a split made afterwards, the 71 that are based on transition metals give 21% against 28%, with 83% of clearly different pairs in the right order, where our bar is 85%. All ten that measure over 300 µΩ cm came out at 0.4 to 0.7 of that. Only one of the 93 held nitrogen, and none was a boride or phosphide of an early transition metal.", "at_300_k_microohm_cm": 177.0, "at_other_broadenings_microohm_cm": {"0.05 eV": 176.0, "0.2 eV": 169.0, "0.4 eV": 164.0}, "notes_on_the_results": {"cautions": ["Among the checked alloys that were calculated at 100 to 200 µΩ cm, one constant did as well as this method (22%), so a small difference from another such alloy may not be real."]}}, "density_of_states": {"method": "Our sums over the same levels, in r²SCAN without spin, by our plane-wave PAW DFT code, each broadened by exp(−x²/s²) with s = 0.15 eV, and counting both spins.", "known_error": "It wasn't checked against measurements. A measured Sommerfeld coefficient is larger than the bare one, by the electrons' coupling to vibrations and spins.", "at_the_fermi_level_per_ev_and_atom": 0.74}, "run_times": ["r²SCAN ground state and Kubo–Greenwood sums in our DFT code (100 atoms): 256 s on 16 vCPUs (AMD EPYC)."]}